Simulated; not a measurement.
{"property": "XPS core-level shifts at a defect", "host": "zinc-blende GaP", "formula": "GaP", "space_group": "F-43m", "defect": "N on a site of P next to a vacancy of P", "symbol": "N_P–v_P(+3)", "charge": 3, "series": ["Core-level shifts of N in zinc-blende GaP", "Core-level shifts of the host's atoms around a guest on a site of P next to a vacancy of P in zinc-blende GaP"], "method": "Every value is calculated by DFT, and not measured, in the plane-wave PAW program VASP 6.6.1. The cell has 216 sites, on a lattice from r²SCAN in our DFT code, with one mean-value k-point, a cutoff of 410 eV, a finer grid for the density than usual and the PAW files Ga_GW, N and P_GW. The Ga that gets a hole has Ga_d_GW instead, whose d shell is in the valence, both with the hole and without, but not in the relaxation or the table of atoms. The start is the lowest state of this charge in an earlier search of many sites, shapes and spins, in r²SCAN and HSE06. Its relaxation is in the meta-GGA r²SCAN, as a closed shell. That state's bonds, charges and core levels are used to choose at most three atoms, within 5.5 Å of the defect. On that structure, r²SCAN, the screened hybrid HSE06 and the GGA PBEsol give each one's binding energy as the difference of two total energies (ΔSCF), without and with a whole core hole. Its electron leaves the cell, the valence electrons relax, and the atoms and the other core electrons are held. The hole has no spin, and there is no spin–orbit coupling. Such an energy holds a constant of the PAW file, so only its shift is given, from a reference in the same supercell. Our own code aligns each cell with the perfect one by its far atoms' core levels, and takes out the potential of a charged defect's images, as Kumagai and Oba's point charges (Phys. Rev. B 89, 195205) in the crystal's calculated static permittivity. Bader charges are from critic2, with the smooth valence density summed in the whole density's basins, so they can differ from all-electron ones. The warm-ups start from neutral atoms' density, which in a charged cell draws a harmless warning from VASP's mixer (BRMIX).", "definitions": "A positive shift is to a higher binding energy. It's that between two peaks of one sample, with one Fermi level, in the limit of few defects. A defect that moves the Fermi level also moves all the peaks together, which isn't counted. A charged defect's own potential is counted, with no screening by free carriers or by a nearby defect of the other sign. The initial-state part is from the Kohn–Sham core level in the ground state, and the screening part is the rest, which is negative where the electrons screen the hole better than at the reference. The final state is the one that an SCF with a closed shell reached, and there are no satellites, widths or intensities. Few atoms lie beside a dilute defect, so a shift doesn't show that its peak could be seen. A small v is a vacancy.", "lab_check": "This method missed its lab check, whose mark was a mean miss of 25%. On 36 shifts of a host's atom with one or two known bonds changed, r²SCAN's mean miss was 0.63 eV, or 56% of the measured shifts' mean size (59% in HSE06 and 52% in PBEsol). Of the 34 that were measured at 0.3 eV or more, it gave 33 the right sign and 1 almost no shift, but it gave the smaller shift of Si–H in silicon the wrong sign. All are lines of O, C, Si, Ge or As, so no metal's line was checked, and none was measured at a lone defect in a bulk crystal. They are of the same bond at a surface, at an interface or in a film, where its strain, screening and charge differ. Our shift was too large in 13 of the 14 where our defect was charged (mostly O–H), and too small in 15 of the 22 where it was neutral. On 6 shifts between two forms of a guest, mostly in heavily doped or implanted samples, r²SCAN's mean miss was 2.55 eV (89%), with every sign right. Most of that miss is from two shifts in SiO₂ between forms of opposite charge, which it made about 2.5 times too large.", "known_error": "In our tests in r²SCAN, a cell about twice as large moved 35 shifts at 16 charged defects by a mean 0.02 eV (1.5% of their mean size) and at most 0.08, and 12 shifts at 6 neutral ones by a mean 0.04 eV (6%) and at most 0.15, at a deep defect in silicon. A cutoff of 600 eV with harder PAW files for the light elements moved 20 shifts by a mean 0.01 eV (0.7%). Like atoms' core levels in the perfect cells differ by up to 0.04 eV, and mostly by under 0.01, so a shift of under 0.1 eV means little. Searching 61 defects again, with three times the random moves, found a lower state at 7 of their 183 stable charges (4%).", "notes": ["With one k-point, atoms that should be alike beside a deep defect in silicon can differ in their places and shifts, and the most shifted of them is the one given. This host has shown the same error.", "In our tests on a few gas molecules, the frozen core of this PAW file for P made P 2p shifts about 8% larger than all-electron ΔSCF's in PySCF."], "lines": [{"line": "N 1s", "atom": "N1", "which": "the defect's own N", "neighbours_in_r²SCAN": "4 Ga at 1.95 to 2.11 Å", "Bader_charge_in_r²SCAN_e": -1.35, "against": "the line of N_P(0) in the same crystal", "shift_eV": {"r²SCAN": 0.91, "HSE06": 0.93, "PBEsol": 0.86}, "agreement_between_methods": "The three methods agree on the sign. They span 0.07 eV, or 8% of their mean size.", "parts_in_r²SCAN_eV": {"initial_state": 0.93, "screening": -0.02}, "alignment_and_images_included_in_r²SCAN_eV": 0.57, "reference_sites_in_r²SCAN": [{"neighbours": "4 Ga at 2.05 to 2.06 Å", "Bader_charge_e": -1.36}]}, {"line": "Ga 2p", "atom": "Ga2", "which": "the Ga whose bonds the defect changes most, or one of several such, which is on or near a site of its own, 2.0 Å from the nearest part of the defect", "neighbours_in_r²SCAN": "1 N at 1.95 Å and 2 P at 2.34 Å", "Bader_charge_in_r²SCAN_e": 0.96, "against": "the line of Ga in the perfect crystal", "note": "With the hole the lowest empty level lies only 0.11 eV in PBEsol above the highest filled one, at this k-point. So some charge may have fallen towards that hole, or another final state may lie close by, and this shift is less sure.", "shift_eV": {"r²SCAN": 1.68, "HSE06": 1.78, "PBEsol": 1.56}, "agreement_between_methods": "The three methods agree on the sign. They span 0.22 eV, or 13% of their mean size.", "parts_in_r²SCAN_eV": {"initial_state": 1.56, "screening": 0.12}, "alignment_and_images_included_in_r²SCAN_eV": 0.53, "reference_sites_in_r²SCAN": [{"neighbours": "4 P at 2.36 Å", "Bader_charge_e": 0.8}]}, {"line": "P 2p", "atom": "P17", "which": "of the P at and around the defect, the one with the largest initial-state shift, which is on or near a site of its own, 3.8 Å from the nearest part of the defect", "neighbours_in_r²SCAN": "4 Ga at 2.34 to 2.41 Å", "Bader_charge_in_r²SCAN_e": -0.79, "against": "the line of P in the perfect crystal", "shift_eV": {"r²SCAN": 0.96, "HSE06": 0.98, "PBEsol": 0.91}, "agreement_between_methods": "The three methods agree on the sign. They span 0.07 eV, or 7% of their mean size.", "parts_in_r²SCAN_eV": {"initial_state": 1.0, "screening": -0.04}, "alignment_and_images_included_in_r²SCAN_eV": 0.52, "reference_sites_in_r²SCAN": [{"neighbours": "4 Ga at 2.36 Å", "Bader_charge_e": -0.8}]}], "structure_in_r²SCAN": {"shape": "One N lies on a 4-fold site of P, with 4 Ga at 1.95 to 2.11 Å. A 4-fold site of P is empty, 3.96 Å from the N.", "largest_force_eV_per_Å": 0.02, "triplet_above_the_closed_shell_at_this_structure_and_k_point_eV": 0.99, "references": {"N_P(0)": "One N lies on a 4-fold site of P, with 4 Ga at 2.05 to 2.06 Å."}, "primitive_cell_Å": ["2.7260 -2.7260 0.0000", "-2.7260 0.0000 -2.7260", "2.7260 2.7260 0.0000"], "supercell_matrix": [[-3, -6, -3], [-3, 0, 3], [-3, 0, -3]], "nearest_image_Å": 16.4}, "run_times": ["r²SCAN relaxation in VASP, with core levels and a triplet's single point, 2 runs (215 to 216 atoms): 1,412 to 1,976 s each on 16 vCPUs (AMD EPYC).", "r²SCAN relaxation of the perfect cell in VASP, with core levels (216 atoms): 505 s on 16 vCPUs (AMD EPYC).", "r²SCAN single point in VASP, and its Bader charges in critic2, 3 runs (215 to 216 atoms): 823 to 1,510 s each on 16 vCPUs (AMD EPYC).", "r²SCAN single points without a core hole and with each, in VASP, from a semilocal warm-up, 5 runs (215 to 216 atoms): 912 to 2,122 s each on 16 vCPUs (AMD EPYC, Intel Xeon).", "HSE06 single point without a core hole, in VASP, from a semilocal warm-up, 5 runs (215 to 216 atoms): 1,713 to 2,390 s each on 16 vCPUs (AMD EPYC).", "HSE06 single point with a core hole, in VASP, from a semilocal warm-up, 6 runs (215 to 216 atoms): 1,736 to 3,017 s each on 16 vCPUs (AMD EPYC, Intel Xeon).", "PBEsol single points without a core hole and with each, in VASP, from a semilocal warm-up, 5 runs (215 to 216 atoms): 366 to 635 s each on 16 vCPUs (AMD EPYC).", "PBEsol single point without a core hole, in VASP, from a semilocal warm-up (216 atoms): 176 s on 16 vCPUs (Intel Xeon)."]}